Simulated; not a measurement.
{"formula": "Hf2ZrIrAu2Ga3", "space_group": "Amm2", "property": "electric field gradients and quadrupole couplings", "method": {"name": "r²SCAN", "program": "dft", "known_error": "These runs use's own PAW data, which differ from the ground state's."}, "notes": ["The gradients are for atoms at rest. Vzz is the tensor's principal value of largest size. A coupling is the size of eQVzz/h, for the isotope's tabulated quadrupole moment Q (Stone, IAEA, INDC(NDS)-0833, 2021). A site's number counts its element's sites in the structure's order.", "Spin–orbit coupling is left out, which can move the gradients at and beside Hf, Ir and Au. In our tests it moved some heavy elements' by next to nothing, and Bi's in Bi₂Se₃ by over half."], "structure": {"cell": {"a": 4.018, "b": 11.807, "c": 6.767}, "sites": [["Hf", "4d", 0, 0.2014, 0], ["Zr", "2a", 0, 0, 0.3928], ["Ir", "2a", 0, 0, 0.8027], ["Au", "4e", 0.5, 0.1688, 0.2977], ["Ga", "2b", 0.5, 0, 0.0459], ["Ga", "4e", 0.5, 0.1216, 0.675]], "relaxed_in": "r²SCAN", "starting_structure": "a calculated one from the Open Quantum Materials Database"}, "values": {"sites": {"Hf": {"Vzz_1e21_V_per_m2": -11.9, "asymmetry": 0.23, "isotope": "177Hf", "quadrupole_coupling_size_MHz": 974, "highest_NQR_line_MHz": 208}, "Zr": {"Vzz_1e21_V_per_m2": -5.03, "asymmetry": 0.39, "isotope": "91Zr", "quadrupole_coupling_size_MHz": 21.4, "highest_NQR_line_MHz": 6.24}, "Ir": {"Vzz_1e21_V_per_m2": -6.6, "asymmetry": 0.2, "isotope": "191Ir", "quadrupole_coupling_size_MHz": 130, "highest_NQR_line_MHz": 65.5}, "Au": {"Vzz_1e21_V_per_m2": -8.51, "asymmetry": 0.19, "Vzz_axis": "along a", "isotope": "197Au", "quadrupole_coupling_size_MHz": 113, "highest_NQR_line_MHz": 56.6}, "Ga1": {"Vzz_1e21_V_per_m2": -5.25, "asymmetry": 0.21, "isotope": "69Ga", "quadrupole_coupling_size_MHz": 21.7, "highest_NQR_line_MHz": 10.9}, "Ga2": {"Vzz_1e21_V_per_m2": -4.61, "asymmetry": 0.51, "isotope": "69Ga", "quadrupole_coupling_size_MHz": 19.0, "highest_NQR_line_MHz": 9.92}}}, "ground_state": {"method": "r²SCAN", "program": "dft", "energy_above_hull_meV_per_atom": 17, "magnetic_order": "none"}, "notes_on_the_results": {"notes": ["By Löwdin's projections in the DFT code, Au's d orbitals hold 9.42 electrons, and dxy + dx²−y² − (dxz + dyz)/2 − dz² is +0.01, with z along the axis of Vzz. These counts move charge from anions to cations, so they compare only between sites with like neighbours, and to about 0.03 electron. A positive imbalance makes Vzz more positive, but uneven p orbitals, which aren't counted, often outweigh it.", "The gradient at Au is less sure than the known error says. Those of linear gold(I) were 11 to 38% too small, and those of square-planar gold(III) up to 1.9 mm/s off, most of all where the measured one is near zero.", "The gradient at Ir is less sure than the known error says.", "At Hf, Zr, Ir, Ga1 and Ga2, a coarser mesh of k-points may change the gradient by up to a quarter, or by 0.04 × 10²¹ V/m² where it is small."]}, "run_times": {"this_property": ["r²SCAN single point with electric field gradients (9 atoms, 2,496 k-points): 2.0 min on 16 vCPUs (Intel Xeon).", "r²SCAN single point with electric field gradients on a coarser k-mesh as a check (9 atoms, 1,152 k-points): 2.8 min on 4 vCPUs (Intel Xeon).", "r²SCAN single point (9 atoms, 540 k-points): 72 s on 4 vCPUs (AMD EPYC).", "Together these used 48 vCPU-minutes."]}}